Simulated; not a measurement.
{"formula": "Al2SbP", "space_group": "P-4m2", "property": "piezoelectric response", "method": {"name": "r²SCAN+rVV10, from the Berry phases and stresses of strained cells, the Born charges and the vibrations at Γ, at 0 K, with the response to a field in r²SCAN", "program": "dft", "known_error": "In our tests of r²SCAN on three crystals like wurtzite, d₃₃ was 2 to 20% from the measured one, and a soft crystal's coefficients, or those whose electrons' and atoms' parts largely cancel, can be much further off."}, "notes": ["The coefficients are the independent ones of one domain, in Voigt's notation, with x along a and y in the plane of a and b. e is for a held strain, and d for a free crystal. Both change sign in the inverted crystal.", "The values leave out spin–orbit coupling.", "The remaining notes are on the crystal's structure and ground state.", "Without spin–orbit coupling, a narrow gap in r²SCAN+rVV10 of a compound of Sb, Te, Hg or Tl can be too wide as well as too narrow.", "With spin–orbit coupling a gap in r²SCAN+rVV10 is usually too narrow, so it needn't be nearer the real one than the gap without."], "caution": "Some of these results are doubtful; see the notes after them.", "values": {"largest_longitudinal_e_C_per_m2": 0.08, "largest_longitudinal_d_pC_per_N": 0.7, "largest_shear_d_pC_per_N": 1.4, "size_of_hydrostatic_d_pC_per_N": 0.0, "largest_longitudinal_g_mV_m_per_N": 7.8, "largest_thickness_coupling_k2_percent": 0.0, "largest_shear_thickness_coupling_k2_percent": 0.1, "largest_clamped_film_e31f_C_per_m2": 0.07, "largest_harvesting_figure_GPa": 0.05, "e_C_per_m2": {"e15": -0.07, "e31": -0.06}, "d_pC_per_N": {"d15": -1.4, "d31": -0.6}, "elastic_constants_GPa": {"C11": 134, "C12": 28.5, "C13": 52.9, "C33": 108, "C44": 50.4, "C66": 27.8}}, "structure": {"cell": {"a": 4.101, "c": 5.823}, "sites": [["Al", "2g", 0, 0.5, 0.2778], ["Sb", "1a", 0, 0, 0], ["P", "1c", 0.5, 0.5, 0.5]], "relaxed_in": "r²SCAN+rVV10", "starting_structure": "a calculated one from the Alexandria database"}, "ground_state": {"method": "r²SCAN+rVV10", "program": "dft", "energy_above_hull_meV_per_atom": 75, "magnetic_order": "none"}, "notes_on_the_results": {"notes": ["The longitudinal e is largest in size along (x, y, z) = (0.82, 0.00, 0.58), at −0.08 C/m². Of that, −0.73 comes from the electrons with the atoms held, and +0.65 from the atoms' shifts, to which the vibration at 389 cm⁻¹ (51% Al and 48% P, by kinetic energy) gives +0.33.", "A plate's most nearly longitudinal thickness vibration has a coupling k² of under 0.1%, however the plate is cut. A shear thickness vibration's k² is up to 0.1%, with the normal along a. Its motion is along (x, y, z) = (0.00, 0.00, 1.00), with an e of 0.07 C/m² in size and a stiffness at zero field of 50.4 GPa. The static permittivity along that normal is 10.7.", "In a film that its substrate holds in the plane, the transverse coefficient e₃₁,f, which is the charge on its faces for a stretch in the plane, is up to 0.07 C/m² in size, with the film's normal along the lattice's [110]. With that normal, e₃₁,f is −0.07 C/m² for a stretch along (x, y, z) = (0.50, −0.50, 0.71), against +0.07 for one across that. Of the −0.07, −0.62 comes from the electrons with the atoms held, and +0.55 from the atoms' shifts, to which the vibration at 389 cm⁻¹ (51% Al and 48% P, by kinetic energy) gives +0.43. The harvesting figure e₃₁,f²/ε is up to 0.05 GPa, with the normal along the lattice's [110], where the film's relative permittivity is 10.7.", "In size, the largest longitudinal d is 0.7 pC/N, along (x, y, z) = (0.82, 0.00, 0.58). The largest voltage coefficient g of a plate with electrodes on its faces, which is d over the free crystal's permittivity, both along its normal, is 7.8 mV m/N, along (x, y, z) = (0.82, 0.00, 0.57). The largest shear coefficient of any cut is 1.4 pC/N in size, with the field along a, and the shear in a plane that contains the field. The crystal isn't polar, so an equal pressure on all sides gives no polarisation.", "No total e here reaches 0.1 C/m², and two programs' values can differ by 0.02 C/m², so e and the figures that follow from it are rough."]}, "run_times": {"this_property": ["r²SCAN+rVV10 finite-difference Γ-point phonons with their ground state (4 atoms, 216 k-points): 17 s on 16 vCPUs (AMD EPYC).", "r²SCAN DFPT permittivity and Born charges with their ground state (4 atoms, 216 k-points, 1,000-point k-mesh for the density and further k-points of its own for the field's response): 81 s on 4 vCPUs (AMD EPYC).", "r²SCAN+rVV10 single point with Berry-phase polarisation, 5 runs (4 atoms, 968 k-points): 14 to 29 s each on 4 vCPUs (AMD EPYC), summing to 1.8 min.", "Together these used 17 vCPU-minutes."]}}